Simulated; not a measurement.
{"formula": "Ba2BiI", "space_group": "R-3m", "property": "band gap", "method": {"name": "HSE06, without phonons or spin–orbit coupling, but for the values that name the coupling", "program": "dft", "known_error": "In our tests on 56 compounds of Tl, Pb or Bi, HSE06 without spin–orbit coupling missed the measured gap by 0.5 eV on average, and was usually too wide."}, "notes": ["The change that spin–orbit coupling makes to the gap is from HSE06 made self-consistent with it.", "In our tests on 16 gaps under 4 eV, HSE06 with the coupling was 0.2 eV narrower than measured on average, and it can be 1 eV narrower in an ionic crystal.", "Coordinates of k are in the reciprocal axes of the conventional cell.", "The remaining notes are on the crystal's structure and ground state.", "The ground state's two gaps alone don't show whether spin–orbit coupling has inverted the bands."], "structure": {"cell": {"a": 5.106, "c": 24.493}, "sites": [["Ba", "6c", 0, 0, 0.259], ["Bi", "3a", 0, 0, 0], ["I", "3b", 0, 0, 0.5]], "relaxed_in": "r²SCAN+rVV10", "starting_structure": "a calculated one, made by putting other elements into a structure from the Materials Project or the Crystallography Open Database and relaxing it with the learned potential PET-OMat"}, "values": {"band_gap_eV": 1.36, "gap_type": "indirect", "valence_top_at": "Γ", "conduction_bottom_at": "zone-boundary point k = (0, 0.5, 1)", "least_direct_gap_eV": 1.47, "least_direct_gap_at": "zone-boundary point k = (0, 0.5, 1)", "band_gap_with_spin_orbit_eV": 0.87, "least_direct_gap_with_spin_orbit_eV": 1.1}, "ground_state": {"method": "r²SCAN+rVV10", "program": "dft", "energy_above_hull_meV_per_atom": 0, "band_gap_eV": 1.06, "band_gap_with_spin_orbit_eV": 0.61, "magnetic_order": "none"}, "run_times": {"this_property": ["HSE06 single point with band energies (4 atoms, 108 k-points, bands at 2 k-points): 24 s on 16 vCPUs (Intel Xeon).", "HSE06+SOC single point (4 atoms, 108 k-points): 56 s on 16 vCPUs (Intel Xeon).", "Together these used 21 vCPU-minutes."]}}